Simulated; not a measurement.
{"formula": "CuInS2", "space_group": "I-42d", "property": "relaxed structure and ground state", "method": {"name": "rVV10", "program": "VASP 6.6.1", "in_general": "The crystal is relaxed with density functional theory in VASP, a plane-wave PAW code, using rVV10, a nonlocal van der Waals functional, with spin. DFT starts from a learned potential's guess (PET-MAD or PET-OMat) where that lies near the starting structure, and from the starting structure too where the guess goes far. A few collinear magnetic orders are tried wherever a moment survives, and the relaxation keeps the starting symmetry unless such an order lowers it. All this is at 0 K, for perfectly ordered crystals, without zero-point energy, spin–orbit coupling or a Hubbard U. VASP gives the energies, forces and stresses, and our own optimiser moves the atoms and the cell, with the stress corrected for the finite cutoff."}, "structure": {"cell": {"a": 5.6, "c": 11.291}, "sites": [["Cu", "4a", 0, 0, 0], ["In", "4b", 0, 0, 0.5], ["S", "8d", 0.2196, 0.25, 0.125]], "relaxed_in": "rVV10", "starting_structure": "a measured one from the Crystallography Open Database", "before_relaxation": {"space_group": "I-42d", "cell": {"a": 5.523, "c": 11.12}, "sites": [["Cu", "4a", 0, 0, 0], ["In", "4b", 0, 0, 0.5], ["S", "8d", 0.214, 0.25, 0.125]]}}, "values": {"volume_Å3_per_atom": 22.13, "density_g_per_cm3": 4.55, "formation_energy_eV_per_atom": -0.519, "band_gap_eV": 0.0, "magnetic_order": "none"}, "measured": ["Measured at an unlisted temperature: a = 5.523 Å and c = 11.120 Å (Brandt et al., Solid State Communications, 1973; COD 9009929). The relaxed volume is 4.4% larger. In the measured cell, the relaxed fractional coordinates put every atom within 0.04 Å of its measured place."], "notes_on_the_results": {"notes": ["Relaxed CuInS₂: space group I-42d, 8 atoms in the primitive cell, 22.13 Å³ per atom, 4.55 g/cm³", "Neighbours: Cu has 4 S at 2.34 Å [CuS₄ tetrahedron]. In has 4 S at 2.53 Å [InS₄ tetrahedron]. S has 2 Cu at 2.34 Å and 2 In at 2.53 Å. The shortest Cu–In distance is 3.96 Å, Cu–Cu 3.98 Å and In–In 3.98 Å.", "Formation energy: −0.519 eV per atom, from fcc Cu (space group Fm-3m), fcc In (space group Fm-3m, not its usual form) and orthorhombic S₈ (space group Fddd).", "Magnetism: no moments. No lower state came from starting with parallel spins.", "Band gap (rVV10): none, or under 0.05 eV, as the valence and conduction bands touch or nearly do. They are at most 0.01 eV apart, and the search goes no further. The density of states at the Fermi level, averaged over about 0.1 eV, is under 0.02 per eV per atom."]}, "run_times": {"this_calculation": ["VASP, rVV10 single point, 4 runs (8 atoms): from 41 s (32 k-points, spin-polarised, light settings) to 80 s (245 k-points) on 16 vCPUs, summing to 3.9 min.", "The learned potential PET-OMat, finite-difference Hessian to precondition DFT's relaxation (8 atoms): 10 s on 4 vCPUs (AMD EPYC).", "VASP, rVV10 relaxation (8 atoms, 147 k-points, 3 steps): 2.8 min on 16 vCPUs (AMD EPYC).", "VASP, rVV10 single point with band energies (8 atoms, 245 k-points, bands at 295 k-points): 3.9 min on 16 vCPUs (AMD EPYC).", "Together these used 2.8 vCPU-hours."]}}